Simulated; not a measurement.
{"formula": "C6H4CuN4O2", "space_group": "P2_1/c", "property": "orbital make-up of the electronic states", "method": {"name": "r²SCAN+rVV10, with Löwdin's projections of the states", "program": "our DFT code", "known_error": "In our tests on 61 crystals, our DFT code and VASP agreed within 0.05 eV on a centre and 1 point on a share nine times in ten, but another choice of orbitals often changes a share by 10 to 60% of itself, and typically moves a centre by 0.1 eV, or by 0.3 for an early metal's d and 0.7 for a metal's p."}, "notes": ["Our DFT code projects the states on free atoms' orbitals, made orthogonal by Löwdin's method, and our own script averages over energy, so counts and shares are approximate.", "A shell's centre is the mean energy of the middle 80% of its filled states, over all its element's atoms, and its marks are the means around their 10% and 90% points. Its count includes its share of the bonds, so a formally empty shell has one too.", "Energies are from the valence-band top, and states are counted down to −12 eV. A shell may have gaps between its marks, so its centre is a mean and needn't be a level. Weight in a distant band can pull a mark far out, and the centre too.", "The shares of the highest filled and the lowest empty state are means over any states that are degenerate with them. Those within 0.3 eV can differ, since a flatter band nearby can outweigh that state.", "The rest of the states lies in shells that aren't named, such as most elements' outer s, or in no orbital, as between the atoms. Most metals' empty p shells aren't projected on, so their neighbours' counts and shares take in part of that weight.", "The remaining notes are on the crystal's structure and ground state.", "r²SCAN makes azides too stable beside N₂. So an azide can seem stable though the real one would release energy by giving off N₂.", "Without a U, the gap in r²SCAN+rVV10 of a compound with moments on an open d shell can be several times too narrow.", "r²SCAN+rVV10 can choose the wrong magnetic order, or give one to a crystal that really has none."], "caution": "Some of these results are doubtful; see the notes after them.", "structure": {"cell": {"a": 4.813, "b": 13.8, "c": 11.606, "beta": 114.17}, "sites": [["Cu", "4e", 0.0845, 0.091, 0.4426], ["C", "4e", 0.0078, 0.6581, 0.471], ["C", "4e", 0.1774, 0.0842, 0.1008], ["C", "4e", 0.1903, 0.0675, 0.2203], ["C", "4e", 0.1549, 0.6903, 0.3012], ["C", "4e", 0.1798, 0.7115, 0.4221], ["C", "4e", 0.3845, 0.7092, 0.9986], ["O", "4e", 0.3327, 0.6723, 0.0857], ["O", "4e", 0.4002, 0.1852, 0.5329], ["N", "4e", 0.0296, 0.1204, 0.2686], ["N", "4e", 0.1043, 0.041, 0.6073], ["N", "4e", 0.2089, 0.0791, 0.7095], ["N", "4e", 0.3075, 0.114, 0.8079], ["H", "4e", 0.0223, 0.6738, 0.5646], ["H", "4e", 0.3111, 0.04, 0.0655], ["H", "4e", 0.3338, 0.0117, 0.2814], ["H", "4e", 0.2845, 0.7295, 0.259]], "relaxed_in": "r²SCAN+rVV10", "starting_structure": "a measured one from the Crystallography Open Database"}, "values": {"filled_shells": {"Cu 3d": {"electrons_per_atom": 9.3, "centre_eV": -2.22, "lower_mark_eV": -4.6, "upper_mark_eV": -0.6}, "C 2p": {"electrons_per_atom": 2.6, "centre_eV": -5.52, "lower_mark_eV": -9.9, "upper_mark_eV": -1.8}, "O 2p": {"electrons_per_atom": 4.7, "centre_eV": -3.72, "lower_mark_eV": -7.6, "upper_mark_eV": -0.9}, "N 2p": {"electrons_per_atom": 3.3, "centre_eV": -5.11, "lower_mark_eV": -8.4, "upper_mark_eV": -0.8}, "H 1s": {"electrons_per_atom": 0.7, "centre_eV": -6.37, "lower_mark_eV": -10.3, "upper_mark_eV": -3.7}}, "shares_within_0.3_eV_of_the_valence_band_top_percent": {"N 2p": 43, "Cu 3d": 33, "O 2p": 16, "C 2p": 3, "the rest": 4}, "shares_within_0.3_eV_of_the_conduction_band_bottom_percent": {"Cu 3d": 55, "N 2p": 26, "O 2p": 8, "C 2p": 2, "H 1s": 1, "the rest": 9}, "shares_of_the_highest_filled_state_percent": {"N 2p": 55, "Cu 3d": 24, "O 2p": 11, "C 2p": 4, "H 1s": 1, "the rest": 5}, "shares_of_the_lowest_empty_state_percent": {"Cu 3d": 64, "N 2p": 11, "O 2p": 8, "C 2p": 3, "H 1s": 1, "the rest": 13}}, "ground_state": {"method": "r²SCAN+rVV10", "program": "our DFT code", "energy_above_hull_meV_per_atom": 313, "magnetic_order": "antiferromagnetic", "kind_of_order_is_decided_in_this_method": false}, "notes_on_the_results": {"notes": ["What a shell has below the lowest energy that is counted, as in the 2s bands of N, O and F, is left out, so its count can be short. That limit may run through a band here, so the marks and centres of H 1s may depend on it.", "The remaining notes are on the crystal's structure and ground state.", "The magnetic order is undecided, since the lowest states are too close to rank with confidence.", "The gap depends on the order: in r²SCAN+rVV10 and on the same k-points, another state, with a net moment of 1.0 μB per formula unit, has a gap that is 0.06 eV narrower."]}, "run_times": {"this_property": ["Our DFT code, r²SCAN+rVV10 single point with density of states (68 atoms, 45 k-points, 288-point k-mesh for the density of states, spin-polarised): 8.6 min on 16 vCPUs (AMD EPYC)."]}}